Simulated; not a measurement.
{"material": "amorphous As₁₁Te₈₉", "nominal_atomic_percent": {"As": 11.0, "Te": 89.0}, "how_its_cells_were_made": "A learned potential (a NEP) cooled 6 melts of about 100 atoms (starting temperature 1200 K) at 0.7 to 2.1 K/ps, under 0.3 GPa, and another, PET-MAD, annealed them. VASP, in r²SCAN+rVV10 without spin, then relaxed each glass's atoms and volume at 0 K. The melts were cooled under a load, which was chosen to bring six trial glasses near their measured densities. So fast a quench leaves more disorder than a real glass has, and the composition may really crystallise or unmix.", "cell": "Number 4 of 6. One cell's values scatter about the glass's.", "atoms_in_the_cell": {"As": 10, "Te": 87}, "structure": {"method": "A learned potential's quench, last relaxed in r²SCAN+rVV10 by our DFT code.", "cubic_cell_side_angstrom": 15.093, "positions_angstrom": {"As": [[11.74, 1.11, 1.54], [6.2, 1.37, 11.3], [7.19, 10.97, 0.45], [12.6, 3.13, 4.7], [8.13, 2.13, 14.66], [10.56, 14.85, 7.73], [1.64, 0.64, 8.92], [8.53, 11.37, 4.05], [12.1, 6.45, 11.18], [4.34, 9.37, 14.43]], "Te": [[11.86, 3.51, 8.18], [8.84, 0.7, 11.48], [9.8, 7.7, 10.94], [8.89, 13.6, 9.38], [5.67, 1.6, 13.89], [14.71, 13.5, 12.86], [14.44, 5.38, 13.82], [0.91, 11.85, 3.06], [14.02, 14.41, 4.12], [7.89, 0.64, 3.67], [7.32, 5.16, 8.33], [2.88, 13.73, 4.93], [14.97, 1.46, 7.09], [9.0, 11.1, 7.56], [8.43, 9.63, 13.59], [2.2, 1.09, 3.4], [12.18, 10.38, 3.45], [8.33, 4.72, 12.48], [14.26, 9.35, 12.7], [11.64, 9.65, 7.81], [11.92, 1.6, 14.06], [12.84, 12.99, 10.13], [5.23, 14.07, 10.92], [2.83, 14.83, 12.8], [0.29, 1.26, 11.29], [9.7, 7.55, 1.73], [2.99, 3.94, 1.46], [1.15, 4.02, 10.86], [11.72, 0.64, 4.88], [11.95, 13.49, 13.53], [10.2, 3.73, 3.73], [14.57, 8.5, 8.64], [8.66, 14.94, 0.9], [6.12, 8.14, 12.82], [7.75, 10.27, 10.02], [11.27, 10.13, 10.86], [14.66, 10.26, 4.89], [10.73, 6.96, 7.79], [3.49, 6.26, 9.33], [12.86, 13.76, 1.66], [13.73, 2.84, 2.29], [7.83, 5.93, 4.97], [6.69, 0.9, 7.64], [9.5, 11.65, 1.57], [0.92, 14.68, 15.06], [12.45, 0.64, 9.38], [3.96, 15.05, 7.18], [8.67, 13.67, 13.22], [1.64, 8.37, 11.64], [11.7, 5.78, 13.7], [2.55, 7.49, 3.54], [1.45, 2.93, 5.36], [6.88, 13.33, 4.58], [5.82, 7.86, 5.65], [7.41, 3.61, 1.59], [3.62, 6.43, 6.53], [12.58, 6.6, 5.69], [5.95, 5.14, 10.74], [5.81, 3.45, 6.79], [3.73, 10.61, 2.44], [11.49, 5.4, 1.88], [6.41, 9.26, 2.26], [11.45, 10.6, 13.81], [14.62, 5.97, 7.54], [1.35, 12.06, 8.44], [0.2, 10.07, 0.09], [9.47, 2.16, 7.31], [10.75, 12.33, 5.06], [4.78, 13.05, 13.91], [5.24, 9.46, 9.31], [5.0, 2.17, 2.64], [9.75, 7.93, 4.47], [3.1, 10.89, 12.72], [1.84, 9.63, 7.14], [13.69, 12.2, 7.59], [4.62, 12.06, 8.37], [2.99, 2.93, 9.09], [4.5, 13.13, 1.67], [11.31, 3.98, 10.85], [0.23, 6.37, 2.71], [13.69, 8.35, 1.48], [2.38, 3.83, 13.61], [4.16, 11.06, 5.75], [4.42, 6.35, 1.57], [6.87, 5.89, 14.59], [14.77, 2.55, 14.22], [2.8, 7.26, 13.91]]}}, "density": {"method": "The volume that VASP's r²SCAN+rVV10 gave after the learned potential's quench.", "known_error": "It was about 4% under the measured density in 32 chalcogenide glasses and films.", "g_per_cm3": 5.72}, "thermal_conductivity": {"method": "Calculated by the harmonic theory of Allen and Feldman, in r²SCAN+rVV10 without spin, by our plane-wave PAW DFT code. That relaxed the cell's atoms again at its volume, to 0.003 eV/Å, and found its force constants by perturbation theory, at 300 eV and Γ. They were interpolated to 4×4×4 wavevectors. The long-ranged forces of the Born charges are left out in this cell, where the filled and empty levels at that k-point, which may be a defect's, lie within 0.5 eV, and the levels there are smeared by 0.05 eV. A mode's diffusivity sums its couplings to the others by the heat flux, and we gave that sum's delta function a Gaussian's standard deviation of 0.27 meV, which is four spacings of the lower half of the modes. The modes have Bose–Einstein statistics, and the structure is frozen at every temperature. Anharmonicity, the long free paths of sound waves, any electrons' heat and a film's interfaces are left out.", "known_error": "It usually reads low, and it failed its check on changes. For about 35 chalcogenide glasses and films at room temperature, it gave a median of about 0.75 of the measured value, and 0.6 to 1.15 for eight in ten. Most bulk selenides read about 0.7, as did Ge₂Sb₂Te₅, the best-measured film, while one laboratory's films and two Te-rich glasses mostly read high. It followed the changes among bulk Ge–Ga–Se glasses, but among like tellurides it did worse than assuming none. Other temperatures are unchecked, and many such glasses soften or crystallise below 600 K.", "at_300_k_w_per_m_k": 0.144, "along_x_y_and_z_at_300_k_w_per_m_k": [0.159, 0.132, 0.142], "by_temperature_w_per_m_k": {"100 K": 0.137, "150 K": 0.141, "200 K": 0.143, "250 K": 0.144, "300 K": 0.144, "400 K": 0.145, "500 K": 0.145, "600 K": 0.145}}, "notes_on_the_results": {"remarks": ["1 of the 6 melts showed Bragg peaks at first, and ended amorphous only when cooled again, faster."]}, "run_times": ["r²SCAN+rVV10 relaxation, perturbation theory and Allen–Feldman sums in our DFT code (97 atoms): 3,079 s on 16 vCPUs (AMD EPYC)."]}